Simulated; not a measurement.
{"formula": "Zr7Pt3", "space_group": "P6_3mc", "property": "orbital make-up of the electronic states", "method": {"name": "r²SCAN, with Löwdin's projections of the states", "program": "our DFT code", "known_error": "In our tests on 61 crystals, our DFT code and VASP agreed within 0.05 eV on a centre and 1 point on a share nine times in ten, but another choice of orbitals often changes a share by 10 to 60% of itself, and typically moves a centre by 0.1 eV, or by 0.3 for an early metal's d and 0.7 for a metal's p."}, "notes": ["Our DFT code projects the states on free atoms' orbitals, made orthogonal by Löwdin's method, and our own script averages over energy, so counts and shares are approximate.", "A shell's centre is the mean energy of the middle 80% of its filled states, over all its element's atoms, and its marks are the means around their 10% and 90% points. Its count includes its share of the bonds, so a formally empty shell has one too.", "Energies are from the Fermi level, and states are counted down to −12 eV, or −17 for Zr 4d. A shell may have gaps between its marks, so its centre is a mean and needn't be a level. Weight in a distant band can pull a mark far out, and the centre too.", "Densities of states are of both spins, and are converged to about 5%, except beside narrow peaks and in dips. Those at the Fermi level are averaged over about 0.1 eV, so beside a steep edge they take in its tail.", "The rest of the states lies in shells that aren't named, such as most elements' outer s, or in no orbital, as between the atoms. Most metals' empty p shells aren't projected on, so their neighbours' counts and shares take in part of that weight.", "These states are calculated without spin–orbit coupling, which would split Pt 5d."], "values": {"filled_shells": {"Zr 4d": {"electrons_per_atom": 3.0, "centre_eV": -1.8, "lower_mark_eV": -4.7, "upper_mark_eV": -0.3}, "Pt 5d": {"electrons_per_atom": 8.8, "centre_eV": -4.31, "lower_mark_eV": -4.9, "upper_mark_eV": -3.4}}, "states_at_the_fermi_level_per_eV_per_atom": 1.04, "mean_states_per_eV_per_atom_in_ranges_from_the_fermi_level": {"−1.5 to 0 eV": 0.98, "−0.3 to 0 eV": 1.0, "0 to 0.3 eV": 0.92, "0 to 1.5 eV": 0.91}, "shares_at_the_fermi_level_percent": {"Zr 4d": 77, "Pt 5d": 5, "the rest": 18}, "states_at_the_fermi_level_per_eV_per_atom_of_its_element": {"Zr 4d": 1.15, "Pt 5d": 0.17}}, "structure": {"cell": {"a": 9.257, "c": 5.831}, "sites": [["Zr", "2b", "1/3", "2/3", 0], ["Zr", "6c", 0.1362, 0.8638, 0.1606], ["Zr", "6c", 0.4582, 0.5418, 0.4498], ["Pt", "6c", 0.1882, 0.8118, 0.7205]], "relaxed_in": "r²SCAN", "starting_structure": "a calculated one from the Alexandria database"}, "ground_state": {"method": "r²SCAN", "program": "our DFT code", "energy_above_hull_meV_per_atom": 6, "magnetic_order": "none"}, "notes_on_the_results": {"notes": ["Within 1.5 eV of the Fermi level the density of states, per eV and atom and averaged over about 0.1 eV, is highest (1.53) at −0.60 eV. It stays above half of that from −1.13 to +0.62 eV. Within 1.5 eV of the Fermi level it is lowest (0.34) at −1.35 eV."]}, "run_times": {"this_property": ["Our DFT code, r²SCAN single point with density of states (20 atoms, 150 k-points, 704-point k-mesh for the density of states): 2.4 min on 16 vCPUs (Intel Xeon)."]}}